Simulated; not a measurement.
{"conductor": "Cu (fcc)", "boundary": "Σ9 (114)[1-10] symmetric tilt boundary", "disorientation_deg": 38.9, "guest": "N", "series": ["The resistance that guests add to the Σ9 (114)[1-10] symmetric tilt boundary of Cu (fcc)", "The resistance that N adds to conductors' grain boundaries"], "method": "Landauer transmission at zero bias between two semi-infinite perfect crystals, from plane-wave PAW DFT in our DFT code, in r²SCAN, PBEsol and LAK (the meta-GGA of Lebeda, Aschebrock and Kümmel), all on one structure. The junction's potential comes from a slab of 129 atoms, with about 15 Å or more of each crystal, k-points that span 38 Å or more, a Gaussian smearing of 0.1 eV and no search for lower electronic states. Each crystal's potential comes from a bulk run of its own. The plane waves fade out smoothly around 510 eV in r²SCAN, 480 eV in PBEsol and 570 eV in LAK. The conductance per area, G, is averaged over the electrons' energies at 300 K, with the atoms at rest, and is summed over 671 inequivalent k-points in r²SCAN, which the program refined. With G₁ and G₂ the perfect crystals' ballistic conductances, the specific resistance is 1/G − (1/G₁ + 1/G₂)/2, a formula that takes the arriving electrons' directions to be randomised. 1 fΩ m² is 10⁻¹⁵ Ω m². Those sizes and methods are of the cell with 3.69 guests per nm². The clean boundary has the same cutoffs, in its own repeat.", "structure_found_by": "The clean boundary is flat, ordered and at 0 K. 12,279 trials on interatomic potentials, ranked by the learned potential PET-MAD, proposed its forms. r²SCAN relaxed the best in a periodic bicrystal, whose boundaries are about 11 Å apart, and this is the lowest that ended soundly, or the simplest that ties with it. It was then set between two perfect crystals at r²SCAN's lattice, which were held at the offset of that bicrystal's grains, and r²SCAN relaxed the 24 Å between them again, in a slab with about 7 Å or more of each. At 0.92 guests per nm², a learned potential proposed the guest's sites, r²SCAN relaxed 7 of them, and the lowest sound one was taken. Each denser cell starts from that site in a smaller repeat, with no new search, so it needn't be the lowest form at its coverage, and whether it would form wasn't calculated. Every cell was relaxed as a bicrystal with guests at one of its two boundaries, whose grains could part and slide, and then between perfect crystals as the clean one was. The guests are an ordered array, and not a random one. The dilute guest had no moment over 0.1 μB, so no cell has spin.", "tests": "On 15 ordered grain boundaries in 11 conductors, 25 Å of each crystal in the slab changed the resistance by at most 0.5%. Relaxing a region about 10 Å thicker around each of those boundaries changed its resistance by at most 2%. As a second code, SIESTA with TBtrans repeated 200 of our smaller ordered boundaries in PBEsol, on the same structures and by the same formula. Of those, 95 had a guest, and 183 were drawn at random. It gave no result on 2 more. Our DFT code's whole resistance differed from SIESTA's by a median 1.3%, and by at most 20%. In seven null tests, in which the guest was the host's own atom in a shaken supercell, the resistance came within 1.5% of the clean boundary's, and our margin for a real change is twice that. Without the refined run, what the guests add in the main method moved by a median 0.2% of the clean boundary's resistance, and by at most 3%, in 51 cells of 19 cases. A null test at copper's coherent twin was then 3.6% off, so without that run the margin is 7% at a boundary that reflects under a tenth.", "lab_check": "We found no usable measurement of what a known amount of an impurity adds to a boundary's resistance. On elemental metals' clean boundaries this method missed its lab check, as in earlier studies, since real polycrystals resisted up to several times as much.", "doubts": ["Some of these results are doubtful; see the notes after them."], "the_dilute_site": {"about": "In r²SCAN, PBEsol and RPBE, on r²SCAN's structures, scaled to each method's lattice, at a fixed length and at 0 K. A negative energy favours the boundary over the guest's lowest site in the bulk. In 20 tests, twice the area moved such an energy by about 0.04 eV on average (3 to 6% of the mean size), and by 0.2 eV at most. The lab check above isn't of these energies.", "sort": "an added atom", "distance_from_the_boundary's_plane_A": 0.75, "segregation_energy_eV": {"r²SCAN": -0.54, "PBEsol": -0.54, "RPBE": -0.42}}, "by_coverage": [{"guests_per_nm2": 0.92, "guests'_spacing_along_their_rows_and_between_those_A": [10.1, 10.7], "doubts": ["Some of these results are doubtful; see the notes after them."], "results": {"r²SCAN": {"specific_resistance_fOhm_m2": 0.253, "conductance_per_fOhm_m2": 0.88, "perfect_crystal's_ballistic_conductance_per_fOhm_m2": 1.13, "percent_of_channels_reflected": 22.3, "program's_estimate_of_the_k_sum's_error_in_the_conductance_percent": 0.4}, "PBEsol": {"specific_resistance_fOhm_m2": 0.251, "conductance_per_fOhm_m2": 0.884, "perfect_crystal's_ballistic_conductance_per_fOhm_m2": 1.14, "percent_of_channels_reflected": 22.2, "program's_estimate_of_the_k_sum's_error_in_the_conductance_percent": 0.6}, "LAK": {"specific_resistance_fOhm_m2": 0.259, "conductance_per_fOhm_m2": 0.8735, "perfect_crystal's_ballistic_conductance_per_fOhm_m2": 1.13, "percent_of_channels_reflected": 22.7, "program's_estimate_of_the_k_sum's_error_in_the_conductance_percent": 0.4}}, "clean_boundary's_specific_resistance_fOhm_m2": {"r²SCAN": 0.118, "PBEsol": 0.118, "LAK": 0.122}, "added_resistance_fOhm_m2": {"r²SCAN": 0.135, "PBEsol": 0.133, "LAK": 0.137}, "added_as_percent_of_the_clean": {"r²SCAN": 115, "PBEsol": 113, "LAK": 112}, "agreement": "All 3 methods with a value have it raise the resistance, by 112% to 115%.", "in_r²SCAN": {"guest's_neighbours_within_1.25_times_its_shortest_bonds_A": {"Cu": [1.95, 1.95, 1.95, 1.96, 1.96, 1.96]}, "widening_over_the_clean_boundary_A": 0.08, "grains'_slide_from_the_start_A": 0.0, "largest_change_in_a_distance_under_3.5_A_from_the_start_A": 0.02, "guest's_Bader_charge_e": -1.23}, "notes_on_the_results": {"doubts": ["In r²SCAN and PBEsol and LAK this cell or the clean one lacks the second, refined self-consistent run, so their difference is less sure."]}}, {"guests_per_nm2": 3.69, "guests'_spacing_along_their_rows_and_between_those_A": [2.5, 10.7], "doubts": ["Some of these results are doubtful; see the notes after them."], "results": {"r²SCAN": {"specific_resistance_fOhm_m2": 0.43, "conductance_per_fOhm_m2": 0.762, "perfect_crystal's_ballistic_conductance_per_fOhm_m2": 1.13, "percent_of_channels_reflected": 32.7, "program's_estimate_of_the_k_sum's_error_in_the_conductance_percent": 0.4}, "PBEsol": {"specific_resistance_fOhm_m2": 0.428, "conductance_per_fOhm_m2": 0.7643, "perfect_crystal's_ballistic_conductance_per_fOhm_m2": 1.14, "percent_of_channels_reflected": 32.7, "program's_estimate_of_the_k_sum's_error_in_the_conductance_percent": 0.4}, "LAK": {"specific_resistance_fOhm_m2": 0.435, "conductance_per_fOhm_m2": 0.7576, "perfect_crystal's_ballistic_conductance_per_fOhm_m2": 1.13, "percent_of_channels_reflected": 33.0, "program's_estimate_of_the_k_sum's_error_in_the_conductance_percent": 0.4}}, "clean_boundary's_specific_resistance_fOhm_m2": {"r²SCAN": 0.118, "PBEsol": 0.118, "LAK": 0.122}, "added_resistance_fOhm_m2": {"r²SCAN": 0.312, "PBEsol": 0.31, "LAK": 0.313}, "added_as_percent_of_the_clean": {"r²SCAN": 265, "PBEsol": 263, "LAK": 256}, "agreement": "All 3 methods with a value have it raise the resistance, by 256% to 265%.", "in_r²SCAN": {"guest's_neighbours_within_1.25_times_its_shortest_bonds_A": {"Cu": [1.98, 1.98, 2.0, 2.02, 2.02, 2.03]}, "widening_over_the_clean_boundary_A": 0.29, "grains'_slide_from_the_start_A": 0.07, "largest_change_in_a_distance_under_3.5_A_from_the_start_A": 0.31, "guest's_Bader_charge_e": -1.12}, "notes_on_the_results": {"doubts": ["In r²SCAN and PBEsol and LAK this cell or the clean one lacks the second, refined self-consistent run, so their difference is less sure."]}}], "the_boundary": {"about": "In r²SCAN, for the clean boundary in the periodic bicrystal. A bond joins atoms within 3.05 Å. An atom is disturbed if its neighbours lie, as a root mean square, over a tenth of the shortest bond from their places in either grain. The grains are distorted even in their middles, so the bicrystal's two boundaries interact. ", "lattice_constants_A": [3.576, 3.576, 3.576], "energy_J_m2": 0.664, "excess_volume_A3_per_A2": 0.12, "repeat's_area_A2": 27.1, "the_boundary's_plane_is": "a glide plane", "disturbed_atoms_per_nm2": 51.6, "net_bonds_missing_per_nm2": 7.4, "shortest_distances_A": {"bicrystal": {"Cu–Cu": 2.41}, "bulk": {"Cu–Cu": 2.53}}}, "structure_at_3.69_guests_per_nm2": {"guest's_place_among_the_atoms_between_counted_from_0": 26, "repeat_in_the_plane_A": [[2.5284, 0.0, 0.0], [0.0, 10.727, 0.0]], "lower_crystal": {"fills_the_heights_below_A": -0.369, "vectors_A": [[-2.5284, 0.0, 0.0], [0.0, -10.727, 0.0], [1.2642, -4.1716, 0.4214]], "atoms_A": [["Cu", 1.897, 8.047, 5.741]]}, "atoms_between_A": [["Cu", 1.897, 2.093, -0.157], ["Cu", 0.633, 8.643, 0.254], ["Cu", 1.897, 4.474, 0.691], ["Cu", 0.633, 0.306, 1.099], ["Cu", 1.897, 6.854, 1.516], ["Cu", 0.633, 2.695, 1.955], ["Cu", 1.897, 9.236, 2.342], ["Cu", 0.633, 5.078, 2.804], ["Cu", 1.897, 0.904, 3.199], ["Cu", 0.633, 7.449, 3.617], ["Cu", 1.897, 3.302, 4.071], ["Cu", 0.633, 9.825, 4.426], ["Cu", 1.897, 5.687, 4.929], ["Cu", 0.633, 1.507, 5.293], ["Cu", 1.897, 8.03, 5.723], ["Cu", 0.633, 3.929, 6.187], ["Cu", 1.897, 10.409, 6.487], ["Cu", 0.633, 6.267, 7.102], ["Cu", 1.897, 2.136, 7.364], ["Cu", 0.633, 8.625, 7.82], ["Cu", 1.897, 4.449, 8.364], ["Cu", 0.633, 0.344, 8.501], ["Cu", 1.897, 6.879, 9.285], ["Cu", 0.633, 2.561, 9.52], ["Cu", 1.897, 9.449, 9.827], ["Cu", 0.633, 4.67, 10.643], ["N", 0.633, 6.699, 10.798], ["Cu", 0.633, 0.552, 10.967], ["Cu", 0.633, 8.475, 11.709], ["Cu", 1.897, 2.586, 11.745], ["Cu", 1.897, 6.168, 12.279], ["Cu", 1.898, 10.383, 12.845], ["Cu", 0.633, 4.148, 13.231], ["Cu", 0.633, 1.641, 13.846], ["Cu", 1.898, 8.119, 13.852], ["Cu", 1.897, 5.785, 14.667], ["Cu", 0.633, 9.979, 14.961], ["Cu", 1.897, 3.369, 15.294], ["Cu", 0.633, 7.568, 15.906], ["Cu", 1.898, 1.048, 16.107], ["Cu", 0.633, 5.137, 16.698], ["Cu", 1.898, 9.38, 17.064], ["Cu", 0.633, 2.784, 17.443], ["Cu", 1.898, 6.942, 17.95], ["Cu", 0.633, 0.431, 18.27], ["Cu", 1.898, 4.549, 18.776], ["Cu", 0.633, 8.751, 19.155], ["Cu", 1.898, 2.181, 19.571], ["Cu", 0.633, 6.344, 20.026], ["Cu", 1.898, 10.531, 20.395], ["Cu", 0.633, 3.954, 20.863], ["Cu", 1.898, 8.139, 21.259], ["Cu", 0.633, 1.572, 21.68], ["Cu", 1.898, 5.745, 22.113], ["Cu", 0.633, 9.919, 22.51], ["Cu", 1.898, 3.352, 22.952], ["Cu", 0.633, 7.532, 23.365]], "upper_crystal": {"fills_the_heights_above_A": 23.573, "vectors_A": [[2.5284, 0.0, 0.0], [0.0, 10.727, 0.0], [-1.2642, 4.1716, 0.4214]], "atoms_A": [["Cu", 0.633, 2.755, 17.462]]}}, "notes_on_the_results": {"doubts": ["Few or none of the search's random starts led straight to this form, so a lower one may well exist."]}, "run_times": ["r²SCAN relaxation between two leads, in our DFT code (90 atoms): 10 s on one H200.", "r²SCAN relaxation of a bicrystal and its third vector, in our DFT code, 2 runs (216 to 217 atoms): 106 to 450 s each on 32 vCPUs (AMD EPYC, Intel Xeon).", "r²SCAN relaxation between two leads, in our DFT code, in which at least one calculation stopped for want of memory: 1,492 s on 32 vCPUs (Intel Xeon).", "r²SCAN relaxation between two leads, in our DFT code (361 atoms): 56 s on one H100.", "r²SCAN transmission in our DFT code, 2 runs (128 to 513 atoms): 87 to 532 s each on one H100.", "PBEsol transmission in our DFT code (513 atoms): 432 s on one H100.", "LAK transmission in our DFT code, 2 runs (128 to 513 atoms): 95 to 1,277 s each on one H100.", "PBEsol transmission in our DFT code, 2 runs (128 to 129 atoms): 957 to 1,031 s each on 32 vCPUs (AMD EPYC).", "r²SCAN relaxation of a bicrystal and its third vector, in our DFT code, 2 runs (54 to 55 atoms): 51 to 216 s each on 16 vCPUs (AMD EPYC 9755, Intel Xeon).", "r²SCAN relaxation between two leads, in our DFT code (91 atoms): 321 s on 32 vCPUs (Intel Xeon).", "r²SCAN transmission in our DFT code (129 atoms): 1,165 s on 32 vCPUs (AMD EPYC).", "LAK transmission in our DFT code (129 atoms): 1,192 s on 32 vCPUs (AMD EPYC)."]}